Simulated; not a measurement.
{"material": "amorphous Nb₀.₉Si₀.₁O₂.₄₅ on monolayer MoS₂", "family": "amorphous insulators on monolayer channels", "design": {"channel": "MoS2", "host": "Nb", "guest": "Si", "share": 0.1, "nitrogen": 0}, "what": "one cell of amorphous Nb₀.₉Si₀.₁O₂.₄₅", "formula": "Nb26O71Si3", "method": "Quenched from the melt with the learned potential PET-MAD, which also gave the vibrations, and relaxed with its cell in r²SCAN (our DFT code). The gap with vibrations is from one snapshot, so its difference from the gap at rest is noisy. A gap is at Γ. It passes over one filled level for every 20 anions, and up to as many empty ones that are spread over fewer than ten atoms. The number of empty levels that are passed over is 0 in r²SCAN, 0 in HSE06, and in dielectric-dependent PBE0 0 at rest and 3 in the snapshot. So those four gaps may not all end on the same level. With no empty level passed over in each, and the same filled ones, the gaps would be 3.41, 4.45, 5.14 and 4.46 eV. Our DFT code is version 0.2.0, and VASP is version 6.6.1, in our patched build r10. PET-MAD gives forces in two ways, as the gradient of its energy and by a quicker direct prediction, which needn't agree with it. This cell was quenched with the gradient, and the glasses in the method's own check against measurements with the direct forces. The optical permittivity is from r²SCAN in VASP.", "check_against_measurements": {"summary": "This method failed its check, against 20 barriers for holes by photoemission on MoS₂ and WS₂ of one or more layers. A change of insulator was 1.31 eV off (root mean square), where 0.5 was allowed and predicting no change gives 1.28. The values were 1.0 eV off, and the worst, one each of TiO₂ and ZnO, 2.5 eV. Three changes of channel on silica were 0.95 eV off, against 0.57. Six conduction edges by internal photoemission were from 0.4 eV too low to 1.4 eV too high. These figures are from before hydrogen was tethered to the anions in the melt. The channel's gap, which the barrier for electrons subtracts, is unchecked, as are the density, the permittivity and the bonds.", "properties": {}}, "caveats": ["By our own rule, a cell is partly crystallised if its cations' strongest Bragg peak is over half a perfect crystal's. Glassy ones have 0.15 to 0.4 of it, and some lie between.", "The hybrid's gaps of these glasses can miss those of real films by about 2 eV either way. Silica's is 9.9 eV against a measured 8.9 (Afanas'ev and Stesmans, 2000)."], "quench_ps": 13.8, "partly_crystallised": false, "density_g_cm3": 3.993, "optical_permittivity_zz": 4.138, "gap_ev": {"r2scan": 3.408, "hse06": 4.446, "dielectric_dependent_pbe0": 5.138, "dielectric_dependent_pbe0_with_vibrations": null}, "cations": {"Nb": {"anions_around": 5.423, "median_bond_angstrom": 1.943}, "Si": {"anions_around": 4.0, "median_bond_angstrom": 1.614}}, "largest_force_left_ev_angstrom": 0.036, "structure_from_learned_potential": {"lattice_angstrom": [[11.656, 0.0, 0.0], [0.0, 11.656, 0.0], [0.0, 0.0, 11.656]], "sites_fractional": [["Nb", 0.7163, 0.686, 0.6473], ["Nb", 0.6016, 0.6704, 0.2194], ["Nb", 0.841, 0.3436, 0.2751], ["Si", 0.1555, 0.419, 0.336], ["Si", 0.0878, 0.3358, 0.8987], ["O", 0.0545, 0.2808, 0.6219], ["O", 0.9629, 0.8522, 0.7895], ["Nb", 0.7539, 0.3862, 0.5914], ["O", 0.4937, 0.5402, 0.1719], ["O", 0.0457, 0.9874, 0.3725], ["O", 0.0184, 0.8382, 0.1212], ["O", 0.4522, 0.7385, 0.2849], ["O", 0.4507, 0.3598, 0.0296], ["Nb", 0.3931, 0.4184, 0.1901], ["O", 0.2839, 0.4637, 0.3066], ["O", 0.1148, 0.6127, 0.1457], ["O", 0.5909, 0.3109, 0.5649], ["O", 0.7921, 0.9549, 0.4413], ["O", 0.2999, 0.1846, 0.615], ["O", 0.8039, 0.665, 0.5077], ["O", 0.6755, 0.3141, 0.2301], ["O", 0.0661, 0.4428, 0.9871], ["Nb", 0.0236, 0.6984, 0.7264], ["O", 0.3467, 0.6271, 0.6615], ["Nb", 0.5041, 0.4042, 0.8923], ["O", 0.462, 0.3203, 0.7577], ["Nb", 0.9408, 0.5884, 0.4546], ["Nb", 0.0914, 0.7479, 0.2304], ["O", 0.7178, 0.744, 0.8274], ["O", 0.5618, 0.163, 0.1033], ["O", 0.5354, 0.7487, 0.0196], ["O", 0.2648, 0.0732, 0.0658], ["O", 0.1876, 0.3651, 0.8035], ["O", 0.6352, 0.1141, 0.326], ["O", 0.3731, 0.5082, 0.8627], ["Si", 0.1317, 0.4778, 0.104], ["Nb", 0.668, 0.9549, 0.3419], ["O", 0.662, 0.8359, 0.2331], ["O", 0.6383, 0.9614, 0.8438], ["O", 0.087, 0.4014, 0.214], ["Nb", 0.1936, 0.291, 0.5597], ["O", 0.3685, 0.2439, 0.1961], ["O", 0.5169, 0.0885, 0.707], ["O", 0.8481, 0.0604, 0.7818], ["O", 0.228, 0.8132, 0.2878], ["Nb", 0.6927, 0.2489, 0.0702], ["Nb", 0.9505, 0.1729, 0.7184], ["Nb", 0.6489, 0.6725, 0.9588], ["O", 0.6526, 0.3223, 0.9367], ["O", 0.5362, 0.9109, 0.4166], ["Nb", 0.7869, 0.9111, 0.7963], ["O", 0.1722, 0.2935, 0.4001], ["O", 0.4882, 0.369, 0.334], ["Nb", 0.4646, 0.2107, 0.6277], ["O", 0.8828, 0.49, 0.3158], ["O", 0.3984, 0.9951, 0.256], ["O", 0.9403, 0.1033, 0.5635], ["O", 0.5958, 0.5377, 0.8903], ["O", 0.0817, 0.0994, 0.7841], ["Nb", 0.476, 0.9895, 0.845], ["Nb", 0.0284, 0.8451, 0.9466], ["O", 0.4717, 0.1706, 0.4691], ["O", 0.9218, 0.2174, 0.3372], ["O", 0.7409, 0.3326, 0.4262], ["O", 0.3368, 0.8419, 0.5049], ["O", 0.7742, 0.8548, 0.6532], ["Nb", 0.8751, 0.0096, 0.0793], ["O", 0.7752, 0.1168, 0.0189], ["Nb", 0.5863, 0.2643, 0.3903], ["O", 0.6564, 0.6042, 0.3373], ["O", 0.1879, 0.8003, 0.6969], ["O", 0.4162, 0.856, 0.7817], ["O", 0.0151, 0.0425, 0.0223], ["O", 0.7183, 0.6342, 0.0985], ["O", 0.8078, 0.2733, 0.6826], ["O", 0.4638, 0.0013, 0.9994], ["O", 0.0888, 0.5037, 0.4209], ["O", 0.136, 0.578, 0.7534], ["O", 0.9725, 0.2931, 0.8354], ["Nb", 0.3334, 0.7823, 0.6569], ["Nb", 0.3824, 0.8588, 0.3485], ["Nb", 0.2681, 0.4963, 0.744], ["O", 0.8427, 0.0141, 0.2358], ["O", 0.1457, 0.2313, 0.969], ["O", 0.8911, 0.4578, 0.5454], ["O", 0.267, 0.4584, 0.0884], ["O", 0.8866, 0.6355, 0.7358], ["O", 0.2794, 0.4203, 0.5953], ["O", 0.9845, 0.7104, 0.336], ["Nb", 0.1868, 0.0821, 0.9158], ["Nb", 0.404, 0.1017, 0.1351], ["O", 0.8478, 0.8839, 0.9746], ["Nb", 0.9223, 0.061, 0.4057], ["O", 0.1689, 0.9136, 0.9211], ["O", 0.0284, 0.6762, 0.5647], ["O", 0.575, 0.7242, 0.6184], ["O", 0.0566, 0.6996, 0.9133], ["O", 0.694, 0.5158, 0.6637], ["O", 0.3268, 0.0824, 0.8398], ["O", 0.8475, 0.3153, 0.1165]]}, "structure_after_r2scan": {"lattice_angstrom": [[11.104, -0.0, 0.016], [-0.0, 11.562, -0.103], [0.016, -0.103, 11.777]], "sites_fractional": [["Nb", 0.7153, 0.6803, 0.6574], ["Nb", 0.6163, 0.6715, 0.2137], ["Nb", 0.8399, 0.3415, 0.2706], ["Si", 0.1598, 0.4254, 0.3492], ["Si", 0.077, 0.3587, 0.9339], ["O", 0.0387, 0.2578, 0.6483], ["O", 0.977, 0.8467, 0.7738], ["Nb", 0.7378, 0.3781, 0.5834], ["O", 0.5162, 0.535, 0.1596], ["O", 0.028, 0.9438, 0.2965], ["O", 0.9943, 0.8398, 0.0979], ["O", 0.4541, 0.7234, 0.2851], ["O", 0.4402, 0.3488, 0.0328], ["Nb", 0.4082, 0.42, 0.1945], ["O", 0.2972, 0.4561, 0.3199], ["O", 0.1124, 0.6395, 0.1608], ["O", 0.5738, 0.3068, 0.557], ["O", 0.8008, 0.997, 0.4388], ["O", 0.2769, 0.1215, 0.5958], ["O", 0.7875, 0.6644, 0.5139], ["O", 0.6751, 0.3048, 0.2155], ["O", 0.0614, 0.4741, 0.0106], ["Nb", 0.0374, 0.684, 0.7073], ["O", 0.3562, 0.5858, 0.6553], ["Nb", 0.4902, 0.4084, 0.8978], ["O", 0.4459, 0.3344, 0.7594], ["Nb", 0.9311, 0.5894, 0.4477], ["Nb", 0.0658, 0.7785, 0.2372], ["O", 0.7208, 0.7549, 0.8316], ["O", 0.5882, 0.146, 0.0775], ["O", 0.537, 0.7497, 0.0277], ["O", 0.2871, 0.1097, 0.0986], ["O", 0.1677, 0.3702, 0.8271], ["O", 0.5962, 0.1016, 0.2993], ["O", 0.3547, 0.5071, 0.8681], ["Si", 0.1346, 0.5044, 0.1253], ["Nb", 0.664, 0.9613, 0.3412], ["O", 0.6664, 0.8388, 0.2364], ["O", 0.637, 0.9803, 0.8332], ["O", 0.0889, 0.4186, 0.2269], ["Nb", 0.155, 0.211, 0.542], ["O", 0.4335, 0.2463, 0.2283], ["O", 0.4879, 0.1086, 0.7073], ["O", 0.8496, 0.0668, 0.7453], ["O", 0.2186, 0.8097, 0.3032], ["Nb", 0.7129, 0.2507, 0.052], ["Nb", 0.9418, 0.2037, 0.7682], ["Nb", 0.6537, 0.6763, 0.9581], ["O", 0.6553, 0.3274, 0.9301], ["O", 0.5397, 0.9065, 0.4258], ["Nb", 0.7872, 0.9209, 0.7849], ["O", 0.1572, 0.2989, 0.409], ["O", 0.51, 0.4108, 0.3462], ["Nb", 0.4279, 0.2233, 0.618], ["O", 0.8757, 0.4902, 0.3127], ["O", 0.4073, 0.968, 0.249], ["O", 0.0513, 0.091, 0.4851], ["O", 0.5918, 0.5414, 0.892], ["O", 0.0621, 0.1193, 0.8387], ["Nb", 0.4638, 0.0016, 0.8445], ["Nb", 0.0377, 0.8329, 0.9272], ["O", 0.436, 0.1881, 0.4562], ["O", 0.9349, 0.2103, 0.3149], ["O", 0.7354, 0.3065, 0.417], ["O", 0.349, 0.8033, 0.5095], ["O", 0.7658, 0.8513, 0.6473], ["Nb", 0.8928, 0.0079, 0.0806], ["O", 0.814, 0.1272, 0.9983], ["Nb", 0.5621, 0.2687, 0.3735], ["O", 0.6744, 0.6076, 0.3298], ["O", 0.2095, 0.7634, 0.7039], ["O", 0.4113, 0.8674, 0.7785], ["O", 0.0387, 0.0687, 0.0804], ["O", 0.7384, 0.643, 0.0913], ["O", 0.7988, 0.2843, 0.69], ["O", 0.4572, 0.9931, 0.0013], ["O", 0.091, 0.5196, 0.4278], ["O", 0.1303, 0.5449, 0.7032], ["O", 0.9449, 0.3203, 0.8828], ["Nb", 0.3657, 0.7479, 0.6569], ["Nb", 0.3815, 0.8417, 0.3532], ["Nb", 0.2719, 0.4595, 0.7329], ["O", 0.8192, 0.0233, 0.2225], ["O", 0.1377, 0.2571, 0.006], ["O", 0.8787, 0.4543, 0.5302], ["O", 0.2762, 0.4805, 0.1074], ["O", 0.8811, 0.6335, 0.7277], ["O", 0.2822, 0.3371, 0.6115], ["O", 0.9537, 0.7135, 0.3283], ["Nb", 0.1858, 0.1031, 0.9624], ["Nb", 0.4422, 0.0915, 0.1498], ["O", 0.8633, 0.9063, 0.9465], ["Nb", 0.9403, 0.0555, 0.3674], ["O", 0.1696, 0.9305, 0.9405], ["O", 0.0198, 0.6945, 0.5509], ["O", 0.5543, 0.7193, 0.6548], ["O", 0.0773, 0.6878, 0.8937], ["O", 0.6795, 0.5108, 0.655], ["O", 0.3183, 0.1083, 0.8673], ["O", 0.8609, 0.3284, 0.1135]]}, "notes_on_the_results": {"why_null": "Values of dielectric_dependent_pbe0_with_vibrations that aren't known to be sound are left out."}, "run_times": ["r²SCAN and HSE06 on the channel in our DFT code, 2 runs (3 to 12 atoms): 8 to 30 s each on 16 vCPUs (AMD EPYC, Intel Xeon).", "melt and quench of the film with PET-MAD, 16 runs (119 atoms): 1,344 to 2,400 s each on 4 vCPUs (AMD EPYC).", "relaxation of the sheet on the film with PET-MAD and D3, 16 runs (155 atoms): 226 to 376 s each on 4 vCPUs (AMD EPYC, Intel Xeon).", "r²SCAN+rVV10 relaxation of the stack in our DFT code, 16 runs (155 atoms): 56 to 129 s each on 16 vCPUs (AMD EPYC, Intel Xeon).", "melt, quench and vibrations of the glass with PET-MAD, on its energy's gradient, 6 runs (100 atoms): 3,051 to 4,441 s each on 4 vCPUs (AMD EPYC).", "r²SCAN relaxation of the glass in our DFT code, 6 runs (100 atoms): 142 to 610 s each on 16 vCPUs (AMD EPYC, Intel Xeon).", "levels of the glass in our DFT code, once with HSE06 and twice with dielectric-dependent PBE0, 6 runs (100 atoms): 265 to 625 s each on 16 vCPUs (AMD EPYC, Intel Xeon)."]}